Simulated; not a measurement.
{"formula": "GdY3Fe4O12", "space_group": "Pm", "property": "refractive index and optical absorption", "method": {"name": "r²SCAN+U by independent particles, moved to HSE06's gap, without excitons, local fields, phonons or spin–orbit coupling", "program": "dft", "known_error": "We have no test on magnets, and in our tests on 54 other crystals with direct gaps over 1.2 eV, it missed the refractive index measured below the gap by 3% on average."}, "notes": ["In a magnet one shift for all transitions is crude, and those within an ion's own shell, which colour many such crystals, are missing. r²SCAN+U misplaces the f levels of Gd, so the transitions from or to them are unreliable.", "The onsets share the error of HSE06's gap. In our tests on 44 magnetic insulators of 3d metals, HSE06 missed the measured gap, mostly an edge of absorption, by 0.7 eV on average, and was usually too wide.", "Coordinates of k are in the reciprocal axes of the conventional cell.", "The remaining notes are on the crystal's structure and ground state.", "In our tests on oxides, the gap in r²SCAN with a U missed measured ones by 0.5 eV on average, and was about as often too wide as too narrow.", "r²SCAN+U can choose the wrong magnetic order, or give one to a crystal that really has none."], "caution": "The crystal's structure or ground state is in some doubt; see the notes after the results.", "values": {"refractive_index_at_long_wavelengths": 2.19, "electronic_permittivity": 4.78, "refractive_index_at_589_nm": 2.27, "refractive_index_at_589_nm_by_polarisation": {"along b": 2.24, "along a": 2.27, "along c": 2.29}, "birefringence_at_long_wavelengths": 0.045, "birefringence_at_589_nm": 0.053, "abbe_number": 19, "onset_of_direct_absorption_at_1_per_μm_eV": 3.73, "onset_above_band_gap_eV": 0.08, "onset_of_direct_absorption_at_10_per_μm_eV": 3.94, "direct_absorption_at_589_nm_per_μm": 0, "efficiency_of_an_ideal_solar_cell_0.5_μm_thick_by_direct_absorption_percent": 0.5}, "structure": {"cell": {"a": 5.3, "b": 7.642, "c": 5.607, "beta": 89.97}, "sites": [["Gd", "1a", 0.0004, 0, 0.0009], ["Y", "1a", 0.4636, 0, 0.4986], ["Y", "1b", 0.5011, 0.5, 0.6341], ["Y", "1b", 0.964, 0.5, 0.1358], ["Fe", "2c", 0.4824, 0.2512, 0.0666], ["Fe", "2c", 0.9831, 0.2509, 0.5672], ["O", "1a", 0.5875, 0, 0.1066], ["O", "1a", 0.8705, 0, 0.6022], ["O", "1b", 0.0953, 0.5, 0.5263], ["O", "1b", 0.3695, 0.5, 0.0246], ["O", "2c", 0.1784, 0.1951, 0.2652], ["O", "2c", 0.2912, 0.1937, 0.761], ["O", "2c", 0.6777, 0.3087, 0.3694], ["O", "2c", 0.7895, 0.3083, 0.8706]], "relaxed_in": "r²SCAN+U (U = 2.5 eV on Fe)", "starting_structure": "a calculated one from the Materials Project"}, "ground_state": {"method": "r²SCAN+U", "program": "dft", "energy_above_hull_meV_per_atom": 1, "magnetic_order": "ferrimagnetic", "kind_of_order_is_decided_in_this_method": false}, "notes_on_the_results": {"notes": ["Every transition is moved up by 0.96 eV, which makes the least direct gap 3.65 eV, as in HSE06. That is also its band gap.", "The transition across r²SCAN+U's least direct gap, at the zone-boundary point k = (0.5, 0.5, 0), is weak: its Kane energy 2|p|²/m is 0.30 eV, as a mean over polarisations. That is summed over the 2 transitions within about 0.03 eV of the lowest. The first transition at that point whose mean Kane energy is 1 eV or more lies 0.21 eV higher.", "Some polarisation reaches 1 per μm at 3.68 eV, and at 3.86 eV all of them do, a spread of 0.18 eV. The first polarisation lies along b and the last at 3° from a, 88° apart.", "Up to 11 eV, the mean ε₂, smoothed by 0.1 eV, has peaks of 3.4 at 4.1 eV, 7.8 at 5.1 eV and 5.4 at 9.1 eV.", "The remaining notes are on the crystal's structure and ground state.", "The magnetic order is undecided, since most of the net moment is that of Gd spins, alone or in chains or layers, on which the other spins' couplings largely cancel, and no order was obtained that differs only in that these alternate."]}, "run_times": {"this_property": ["HSE06 single point (20 atoms, 32 k-points, spin-polarised): 45 s on 16 vCPUs (AMD EPYC).", "r²SCAN+U single point with independent-particle optics (20 atoms, 180 k-points, 90-point k-mesh for the optics, 197 bands, k·p interpolation between the k-points, spin-polarised): 3.8 min on 16 vCPUs (Intel Xeon).", "r²SCAN+U single point with independent-particle optics, with its SCF unconverged (20 atoms, 180 k-points, 1 k-point for the optics, 77 empty bands, spin-polarised): 12 min on 16 vCPUs (Intel Xeon).", "r²SCAN+U single point with independent-particle optics (20 atoms, 180 k-points, 1 k-point for the optics, 77 empty bands, spin-polarised): 4.2 min on 16 vCPUs (Intel Xeon).", "Together these used 5.6 vCPU-hours."]}}